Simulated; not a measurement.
{"fragment": "F", "formula": "F", "covered_by": "Si*, 9 in the cell, or 7.3 a nm²", "face": "tetragonal MoSi₂(112)", "about": "Part of a network of reactions for the thermal atomic layer deposition of MoSi2 on itself. The slab was cut from the crystal at rev-vdW-DF2's lattice (a = 3.215, c = 7.867 Å), and is 8.3 Å thick, with its lowest 57% of atoms held and Si outermost. In rev-vdW-DF2 it had the lowest surface energy of 19 endings of 9 low-index faces that aren't polar, each in its smallest cell, at chemical potentials midway between those of the film's equilibria with its two neighbouring solids. In rev-vdW-DF2's tests of this slab with Cl, CO and an adatom, a finer k-mesh than the energies' moved an energy of adsorption by up to 0.02 eV (1.8%), a wider cell (where the site was the same) by 0.03 eV (2.3%), and more held layers by 0.09 eV (7.4%), where the percentages are of those energies' mean size. Its outer atoms shift off their symmetric places, in patterns that lie within 0.02 eV a cell of one another. The film is taken to be this form of the crystal, though it may grow in another, or be amorphous.", "method": "Plane-wave PAW DFT in our DFT code. rev-vdW-DF2 made the structures and vibrations, from starts that learned potentials proposed, and r²SCAN+rVV10, optB88-vdW and RPBE are single points on those structures. optB88-vdW is close kin to rev-vdW-DF2, so their agreement shows little. RPBE has no dispersion, so it binds large fragments too weakly, to the slab and to each other. A star marks what is adsorbed. Energies are electronic, with no zero-point energy unless they say so. PET-MAD ran with D3 dispersion. The slab is Mo24Si60, with its lowest 48 atoms held, in a cell of 1.24 nm² by 25 Å, with a dipole correction. Its k-mesh is 2×2 shifted for structures and 3×3 for energies, which are extrapolated from a Gaussian smearing of 0.2 eV. Each energy had a search for lower electronic states. rev-vdW-DF2's also tested for a magnet, and the other methods have spin only where it found one. In a bond or a structure the slab's atoms are marked (s) and the layer's (l), and z is from the slab's highest atom under the layer alone. Atoms count as bonded within 1.22 times the sum of their covalent radii plus 0.1 Å, and hollows of different stacking aren't told apart. Wavenumbers are with the slab held still, so by the reduced mass the stretch of a bond to one of its atoms is too low, by up to about half where that atom is much the lighter. The layer is held still too, so the stretch of a heavy atom's bond to one of its light atoms can be several times too low. The layer serves as the surface. Its atoms stay near their places in the lowest arrangement found in which all touch the slab, and none of the slab's moves by over about 1.8 Å. Each energy is taken against that layer alone. Whatever the equation names is added to the whole layer. Whether such a layer would form, or last at a process's temperature, isn't tested here.", "the_layer_alone_in_rev-vdW-DF2": {"copies_by_their_bonds": {"Si to 1 Mo and 3 Si": 4, "Si to 1 Mo and 1 Si": 2, "Si to 1 Mo and 2 Si": 2, "Si to 2 Mo and 5 Si": 1}, "contacts_of_bonding_length_between_copies": {"Si–Si": 6}, "it_rebuilds_the_face": "It moves atoms of the slab by up to about 1.8 Å."}, "known_errors": ["Against 9 binding energies of H, O and small molecules on Ru, Rh and Ir, derived from measurements, the mean absolute error was 0.33 eV (29% of the mean size) in rev-vdW-DF2, 0.49 (43%) in r²SCAN+rVV10, 0.33 (29%) in optB88-vdW and 0.29 (25%) in RPBE. In rev-vdW-DF2, all of them were too strong. RPBE's error is mostly that of NH₃ and two alkanes, which it binds too weakly or not at all. In rev-vdW-DF2, 7 differences between them of over 0.2 eV (0.61 on average) were 25% off, and 100% had the right sign. So rev-vdW-DF2 missed our pass mark (0.2 eV and 25%, with differences under 50% off and 85% right in sign). Trends between faces are barely tested. No measured case had a halogen, a precursor or a large ligand, or was on Mo or a compound.", "That check is of clean faces. Among spectators only two values were checked, water's binding among O on Ru and CO's barrier to burning among O on Rh (with 0.44 of a layer, against the measured 0.5), and the mean absolute error was 0.18 eV (20% of the mean size) in rev-vdW-DF2, 0.33 (37%) in r²SCAN+rVV10, 0.18 (21%) in optB88-vdW and 0.27 (30%) in RPBE. These are too few for a pass.", "A lower arrangement may exist. A fragment that is no step's reactant has seldom had such a start.", "Of 161 random states and tops on covered faces, a search twice as long from another seed found one lower by over 0.1 eV for 29 (18%), by 1.12 eV at most, and only a higher one for 25. It found one for 1 of the 2 that had none.", "In 14 random cases with no spin in the narrower cells, VASP's r²SCAN+rVV10 gave the saddles' heights over their two ends within 0.008 eV of this program's on average (1.0% of their mean size), and 0.04 eV at worst."], "search": "The learned potential PET-MAD relaxed 32 starts. Another learned potential relaxed the lowest again, with more starts. DFT relaxed 3 of the proposed structures.", "reaction": "F(g) → F*", "its_energy_eV": {"covered": {"rev-vdW-DF2": -5.4, "r²SCAN+rVV10": -5.43, "optB88-vdW": -5.37, "RPBE": -4.97, "range": "0.46 eV, 9% of their mean size (0.06 eV without RPBE)", "signs": "agree"}, "clean": {"rev-vdW-DF2": -5.61, "r²SCAN+rVV10": -5.55, "optB88-vdW": -5.6, "RPBE": -5.22}}, "rise_from_the_clean_face_eV": {"rev-vdW-DF2": 0.21, "r²SCAN+rVV10": 0.12, "optB88-vdW": 0.23, "RPBE": 0.25, "range": "0.13 eV, 64% of their mean size (0.11 eV without RPBE)", "signs": "agree"}, "in_rev-vdW-DF2": {"bonded": "F to 1 Si", "bonded_on_the_clean_face": "F to 1 Si", "bonds_to_the_slab_Å": {"F1–Si(l)": [1.63]}, "bader_charge_e": -0.87, "work_function_eV": {"the_layer_alone": 4.62, "with_it": 4.73}, "structure_Å": "F1 0.00 0.00 1.96; Si(l) -0.66 -0.25 0.48"}, "notes_on_the_results": {"doubts": ["F* moves an atom of the slab or the layer by 1.0 Å, so it doesn't simply lie on the face as that was cut."]}, "run_times": ["a search for a fragment's layers with the learned potential PET-MAD (113 atoms): 2,237 s on 16 vCPUs (AMD EPYC).", "anneals by molecular dynamics, and relaxations with a learned potential, and not DFT (93 atoms): 83 s on one shared H100.", "relaxations with a learned potential, and not DFT, 2 runs (93 to 94 atoms): 1 to 4 s each on one shared H100.", "rev-vdW-DF2 relaxation of a slab in our DFT code, 8 runs (93 to 94 atoms): 57 to 134 s each on 16 vCPUs (AMD EPYC, Intel Xeon).", "rev-vdW-DF2 single point on a slab in our DFT code, with a search for lower electronic states, 5 runs (93 to 94 atoms): 21 to 643 s each on 16 vCPUs (AMD EPYC, Intel Xeon).", "a search for a fragment's poses with the learned potential PET-MAD (94 atoms): 62 s on 16 vCPUs (AMD EPYC).", "r²SCAN+rVV10 single point on a slab in our DFT code, with a search for lower electronic states, 3 runs (93 to 94 atoms): 89 to 424 s each on 16 vCPUs (AMD EPYC, Intel Xeon).", "optB88-vdW single point on a slab in our DFT code, with a search for lower electronic states, 3 runs (93 to 94 atoms): 38 to 83 s each on 16 vCPUs (AMD EPYC, Intel Xeon).", "RPBE single point on a slab in our DFT code, with a search for lower electronic states, 3 runs (93 to 94 atoms): 24 to 57 s each on 16 vCPUs (AMD EPYC, Intel Xeon).", "rev-vdW-DF2 force constants of an adsorbate by finite differences in our DFT code (94 atoms): 86 s on 16 vCPUs (AMD EPYC)."]}